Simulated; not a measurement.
{"formula": "Cu2O2F", "space_group": "C2/c", "property": "electric field gradients and quadrupole couplings", "method": {"name": "r²SCAN", "program": "dft", "known_error": "In our tests on 74 crystals, none a known magnet or with a U, 83 quadrupole couplings lay typically 10% from the measured ones, but small ones can be far off, and in four salts with nearly degenerate d orbitals Fe's Mössbauer splittings were mostly 1.6 to 3 times too large."}, "notes": ["The gradients are for atoms at rest. Vzz is the tensor's principal value of largest size. A coupling is the size of eQVzz/h, for the isotope's tabulated quadrupole moment Q (Stone, IAEA, INDC(NDS)-0833, 2021).", "The gradients are those of the magnetic state, whose order, uneven filling of the orbitals or slight distortion can give a site a gradient or an asymmetry that the structure's symmetry forbids. Where it makes a site's atoms differ, the largest is given. An NQR line leaves out the hyperfine field of that order, which would split it.", "The remaining notes are on the crystal's structure and ground state.", "Without a U, r²SCAN can turn an insulating oxide or halide with moments into a metal.", "r²SCAN can give a metal moments that are too large, or that the real one lacks, and can choose the wrong order."], "caution": "Some of these results are doubtful; see the notes after them.", "structure": {"cell": {"a": 9.652, "b": 4.649, "c": 6.629, "beta": 132.15}, "sites": [["Cu", "8f", 0.1764, 0.0078, 0.0269], ["O", "8f", 0.1754, 0.177, 0.7707], ["F", "4e", 0, 0.2657, 0.25]], "relaxed_in": "r²SCAN", "starting_structure": "a calculated one from the Alexandria database"}, "values": {"sites": {"Cu": {"Vzz_1e21_V_per_m2": -10.4, "asymmetry": 0.28, "Vzz_axis": "at 88° to its shortest bond (to O)", "isotope": "63Cu", "quadrupole_coupling_size_MHz": 55.2, "highest_NQR_line_MHz": 28.0}, "O": {"Vzz_1e21_V_per_m2": -12.4, "asymmetry": 0.34, "isotope": "17O", "quadrupole_coupling_size_MHz": 7.66, "highest_NQR_line_MHz": 2.25}, "F": {"Vzz_1e21_V_per_m2": -10.5, "asymmetry": 0.77}}}, "ground_state": {"method": "r²SCAN", "program": "dft", "energy_above_hull_meV_per_atom": 89, "magnetic_order": "antiferromagnetic"}, "notes_on_the_results": {"notes": ["By Löwdin's projections, Cu's d orbitals hold 9.21 electrons, and dxy + dx²−y² − (dxz + dyz)/2 − dz² is −0.60, with z along the axis of Vzz. These counts move charge from anions to cations, so they compare only between sites with like neighbours, and to about 0.03 electron. A positive imbalance makes Vzz more positive, but uneven p orbitals, which aren't counted, often outweigh it.", "At O and F, a coarser mesh of k-points may change the gradient by up to a quarter, or by 0.04 × 10²¹ V/m² where it is small."]}, "run_times": {"this_property": ["r²SCAN single point with electric field gradients, 2 runs (10 atoms, spin-polarised): 3.0 min (1,792 k-points) and 4.8 min (4,000 k-points) on 16 vCPUs (AMD EPYC).", "r²SCAN single point (10 atoms, 864 k-points, spin-polarised): 88 s on 16 vCPUs (AMD EPYC).", "Together these used 2.5 vCPU-hours."]}}